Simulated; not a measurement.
{"formula": "VSb4O12", "space_group": "P1", "property": "band gap", "method": {"name": "HSE06, without phonons or spin–orbit coupling, but for the values that name the coupling", "program": "dft", "known_error": "In our tests on seven magnetic oxides of Ti or V, HSE06's gap was 0.9 to 2.2 eV wider than the measured one."}, "notes": ["Whether the gap is direct is left open, since the calculated cell is nearly 2 copies of a smaller one, whose bands it folds together.", "Excitations within a partly filled d shell can absorb light far below this gap.", "That is with the moments along c, and is only an estimate, since a magnet's band edges may be other states in the two methods.", "The remaining notes are on the crystal's structure and ground state.", "r²SCAN+U can choose the wrong magnetic order, or give one to a crystal that really has none.", "A U can give moments to a compound with one d electron that really has none, as it does the metal SrVO₃, and VO₂, whose ions really pair."], "caution": "The crystal's structure or ground state is in some doubt; see the notes after the results.", "values": {"band_gap_eV": 2.83, "gap_type": null, "least_direct_gap_eV": null, "band_gap_with_spin_orbit_eV": 2.83, "sizes_of_the_largest_moments_within_atomic_spheres_μB": {"V": 0.77}}, "structure": {"cell": {"a": 5, "b": 5.42, "c": 7.556, "alpha": 94.93, "beta": 90.15, "gamma": 91}, "sites": [["V", "1a", -0.0016, 0.0001, 0.0013], ["Sb", "1a", 0.0132, 0.3968, 0.3084], ["Sb", "1a", 0.4985, 0.8635, 0.7654], ["Sb", "1a", 0.5151, 0.8715, 0.3021], ["Sb", "1a", 0.9983, 0.3925, 0.776], ["O", "1a", 0.1556, 0.3839, 0.5473], ["O", "1a", 0.1854, 0.7005, 0.8747], ["O", "1a", 0.1938, 0.0589, 0.2128], ["O", "1a", 0.2852, 0.1556, 0.8647], ["O", "1a", 0.3271, 0.5664, 0.2211], ["O", "1a", 0.3581, 0.8881, 0.536], ["O", "1a", 0.6663, 0.5452, 0.7264], ["O", "1a", 0.6708, 0.8675, 0.0295], ["O", "1a", 0.6985, 0.1901, 0.3491], ["O", "1a", 0.8333, 0.0511, 0.7535], ["O", "1a", 0.8348, 0.7036, 0.3583], ["O", "1a", 0.9076, 0.3363, 0.0389]], "relaxed_in": "r²SCAN+U (U = 1 eV on V)", "starting_structure": "a calculated one from the Materials Project"}, "ground_state": {"method": "r²SCAN+U", "program": "dft", "energy_above_hull_meV_per_atom": 69, "band_gap_eV": 1.6, "band_gap_with_spin_orbit_eV": 1.6, "magnetic_order": "ferromagnetic", "kind_of_order_is_decided_in_this_method": false}, "notes_on_the_results": {"notes": ["Spin–orbit coupling doesn't change the gap in r²SCAN+U on this structure, and so is taken not to change HSE06's.", "The remaining notes are on the crystal's structure and ground state.", "The magnetic order is undecided, since the lowest states are too close to rank with confidence."]}, "run_times": {"this_property": ["HSE06 single point (17 atoms, 32 k-points, spin-polarised): 45 s on 16 vCPUs (AMD EPYC)."]}}